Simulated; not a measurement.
{"formula": "FeO", "space_group": "R-3m", "property": "the elastic constants, and the bulk, shear and Young's moduli", "method": {"name": "small strains, starting from the crystal as relaxed in r²SCAN", "program": "our DFT code", "run_in": "r²SCAN", "as_run": ["Our DFT code strained the relaxed crystal, in r²SCAN."], "in_general": "The cell is strained slightly along each independent direction, its atoms are relaxed, and the elastic constants are read from the stresses, in the ground state's own method and magnetic order. The moduli are Hill's means for a dense polycrystal at 0 K. They say how a perfect crystal gives at first, and nothing of when it yields or breaks. Our DFT code, VASP or ABINIT gives the forces and stresses, and our own scripts fit the constants to them. Outside our DFT code they also relax the atoms, and they correct VASP's stress for its cutoff.", "caveats": ["The ground state's runs didn't search the filling of the open d or f shell, so a state of lower energy, perhaps with a gap, may have been missed.", "Real wüstite lacks some of its Fe. This is ideal FeO, starting from the slightly rhombohedral cell that was measured at 10 K."]}, "notes": ["Our DFT code strained the relaxed crystal, in r²SCAN."], "structure": {"cell": {"a": 3.066, "c": 7.195}, "sites": [["Fe", "3a", 0, 0, 0], ["O", "3b", 0, 0, 0.5]], "relaxed_in": "r²SCAN", "starting_structure": "a measured one from the Crystallography Open Database"}, "values": {"bulk_modulus_in_GPa": null, "shear_modulus_in_GPa": null, "Young's_modulus_in_GPa": null}, "notes_on_the_results": {"notes": ["Stiffness: no result. A strained cell's electrons did not reach self-consistency."]}, "run_times": {"this_calculation": ["Our DFT code, r²SCAN relaxation in a fixed cell for the elastic constants, 6 runs (8 atoms, 3,703 k-points, spin-polarised): from 2.6 min (4 steps) to 22 min (5 steps) on 16 vCPUs, summing to 75 min.", "Our DFT code, r²SCAN relaxation in a fixed cell for the elastic constants, with its SCF unconverged, 9 runs (8 atoms, 3,703 k-points, spin-polarised): 4.3 to 19 min each on 16 vCPUs, summing to 98 min.", "Together these used 46 vCPU-hours."]}}